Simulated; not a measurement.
{"formula": "Y4Rh", "space_group": "Pm", "property": "electric field gradients and quadrupole couplings", "method": {"name": "r²SCAN", "program": "dft", "known_error": "In our tests on 74 crystals, none a known magnet or with a U, 83 quadrupole couplings lay typically 10% from the measured ones, but small ones can be far off, and in four salts with nearly degenerate d orbitals Fe's Mössbauer splittings were mostly 1.6 to 3 times too large."}, "notes": ["The gradients are for atoms at rest. Vzz is the tensor's principal value of largest size. A site's number counts its element's sites in the structure's order.", "The gradients are those of the magnetic state, whose order, uneven filling of the orbitals or slight distortion can give a site a gradient or an asymmetry that the structure's symmetry forbids. Where it makes a site's atoms differ, the largest is given."], "caution": "Some of these results are doubtful; see the notes after them.", "values": {"sites": {"Y1": {"Vzz_1e21_V_per_m2": -5.67, "asymmetry": 0.21}, "Y2": {"Vzz_1e21_V_per_m2": -4.81, "asymmetry": 0.28}, "Y3": {"Vzz_1e21_V_per_m2": -2.75, "asymmetry": 0.11}, "Y4": {"Vzz_1e21_V_per_m2": -3.26, "asymmetry": 0.15}, "Y5": {"Vzz_1e21_V_per_m2": -3.12, "asymmetry": 0.82}, "Y6": {"Vzz_1e21_V_per_m2": -4.73, "asymmetry": 0.71}, "Y7": {"Vzz_1e21_V_per_m2": -4.24, "asymmetry": 0.56}, "Y8": {"Vzz_1e21_V_per_m2": 4.32, "asymmetry": 0.72}, "Rh1": {"Vzz_1e21_V_per_m2": 10.9, "asymmetry": 0.45, "Vzz_axis": "along c"}, "Rh2": {"Vzz_1e21_V_per_m2": 8.74, "asymmetry": 0.99}, "Rh3": {"Vzz_1e21_V_per_m2": 10.5, "asymmetry": 0.47, "Vzz_axis": "at 35° to its shortest bond (to Y)"}}}, "structure": {"cell": {"a": 6.372, "b": 9.659, "c": 7.073, "beta": 90.05}, "sites": [["Y", "1a", 0, 0, 0], ["Y", "1a", 0.2124, 0, 0.4984], ["Y", "1b", 0.502, 0.5, 0.57], ["Y", "1b", 0.7012, 0.5, 0.0828], ["Y", "2c", 0.0169, 0.3136, 0.7111], ["Y", "2c", 0.1817, 0.3176, 0.2131], ["Y", "2c", 0.5335, 0.1787, 0.8619], ["Y", "2c", 0.6787, 0.1855, 0.3609], ["Rh", "1a", 0.4099, 0, 0.1565], ["Rh", "1a", 0.8045, 0, 0.6544], ["Rh", "1b", 0.9169, 0.5, 0.4193]], "relaxed_in": "r²SCAN", "starting_structure": "a guess, made by putting other elements into another crystal's structure, and relaxing or resizing it with learned potentials"}, "ground_state": {"method": "r²SCAN", "program": "dft", "energy_above_hull_meV_per_atom": 27, "magnetic_order": "ferromagnetic"}, "notes_on_the_results": {"notes": ["By Löwdin's projections, Rh1's d orbitals hold 8.48 electrons, and dxy + dx²−y² − (dxz + dyz)/2 − dz² is +0.02, with z along the axis of Vzz; Rh2's d orbitals hold 8.47 electrons, and dxy + dx²−y² − (dxz + dyz)/2 − dz² is 0.00, with z along the axis of Vzz; Rh3's d orbitals hold 8.45 electrons, and dxy + dx²−y² − (dxz + dyz)/2 − dz² is +0.01, with z along the axis of Vzz. These counts move charge from anions to cations, so they compare only between sites with like neighbours, and to about 0.03 electron. A positive imbalance makes Vzz more positive, but uneven p orbitals, which aren't counted, often outweigh it.", "At Y1, Y2, Y3, Y4, Y5, Y6, Y7 and Y8, a coarser mesh of k-points may change the gradient by up to a quarter, or by 0.04 × 10²¹ V/m² where it is small.", "Where the asymmetry is near 1, Vzz's sign and axis say little.", "The remaining notes are on the crystal's structure and ground state.", "DFT often gives a metal weak moments that the real one lacks, so this one's may not be real."]}, "run_times": {"this_property": ["r²SCAN single point with electric field gradients, 2 runs (15 atoms, spin-polarised): 2.6 min (224 k-points) and 3.1 min (450 k-points) on 16 vCPUs (AMD EPYC).", "r²SCAN single point (15 atoms, 224 k-points, spin-polarised): 3.2 min on 16 vCPUs (AMD EPYC).", "Together these used 2.4 vCPU-hours."]}}